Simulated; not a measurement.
{"formula": "GeOF2", "space_group": "C2/m", "property": "effective masses", "method": {"name": "r²SCAN+rVV10 without spin–orbit coupling or phonons, as the bare bands' conductivity masses, averaged over each edge's carriers at 300 K", "program": "The DFT code and BoltzTraP2 26.3.1", "known_error": "We have no test on bands as narrow as its holes', whose masses depend strongly on the functional, and whose real carriers often hop as small polarons, while in our tests the electrons' masses of 12 semiconductors were 8% off HSE06's."}, "notes": ["A carrier's mass is the harmonic mean over directions.", "The distance to the next band is the least at one k-point, among the states within 0.1 eV of the edge.", "Values are capped at 50 mₑ. A heavier mass is only rough, and the interpolation's noise can make it far too light.", "Coordinates of k are in the reciprocal axes of the conventional cell.", "The remaining notes are on the crystal's structure and ground state.", "The gap of a halide in r²SCAN+rVV10 is typically 25 to 35% too narrow, by our tests."], "caution": "The crystal's structure or ground state is in some doubt; see the notes after the results.", "values": {"electron_mass_mₑ": 0.52, "electron_masses_by_direction_mₑ": {"along b": 0.34, "at 10° from c": 0.67, "at 10° from the normal to the bc plane": 0.74}, "electron_density_of_states_mass_mₑ": 0.54, "effective_density_of_conduction_states_at_300_K_per_cm3": 1e+19, "conduction_bottom_at": "Γ", "distance_to_the_next_conduction_band_eV": 1.37, "hole_mass_mₑ": 7.9, "hole_masses_by_direction_mₑ": {"along c": 5.0, "along b": 6.0, "normal to the bc plane": "over 50"}, "hole_density_of_states_mass_mₑ": 14, "effective_density_of_valence_states_at_300_K_per_cm3": 1.3e+21, "valence_top_at": "zone-boundary point k = (0.5, 0.5, 0)", "distance_to_the_next_valence_band_eV": 0.05}, "structure": {"cell": {"a": 10.483, "b": 2.987, "c": 7.749, "beta": 121.35}, "sites": [["Ge", "4i", 0.0106, 0, 0.2531], ["O", "4i", 0.4116, 0, 0.1849], ["F", "4i", 0.1315, 0, 0.5106], ["F", "4i", 0.131, 0, 0.1653]], "relaxed_in": "r²SCAN+rVV10", "starting_structure": "a calculated one from the Open Quantum Materials Database"}, "ground_state": {"method": "r²SCAN+rVV10", "program": "dft", "energy_above_hull_meV_per_atom": 78, "magnetic_order": "none"}, "notes_on_the_results": {"notes": ["Holes, whose edge lies at the zone-boundary point k = (0.5, 0.5, 0): 4.99 mₑ along c, 6.01 along b and 82 normal to the bc plane, with a harmonic mean of 7.92. Their density-of-states mass, with all bands and valleys, is 14.0 mₑ. At the edge's own wavevector, the next band lies 0.30 eV lower. Among the states within 0.1 eV of the edge, that vertical distance falls to about 0.05 eV.", "The remaining notes are on the crystal's structure and ground state.", "The crystal's relaxation moved far from the starting structure.", "Another structure of this formula, one from our own calculations in space group P2_1/c, whose strongest bonds, judged by their lengths, form layers, lies 68 meV per atom below the crystal."]}, "run_times": {"this_property": ["r²SCAN+rVV10 single point with band energies (8 atoms, 108 k-points, bands at 144 k-points): 13 s on 4 vCPUs (AMD EPYC).", "r²SCAN+rVV10 single point with band energies, 4 runs (8 atoms, 108 k-points): from 5 s (bands at 303 k-points) to 6 s (bands at 320 k-points) on 16 vCPUs (AMD EPYC), summing to 23 s.", "BoltzTraP2, band interpolation and Boltzmann transport (8 atoms, 4 bands, 577 irreducible k-points): 14 s on 4 vCPUs (AMD EPYC).", "Together these used 7.9 vCPU-minutes."]}}